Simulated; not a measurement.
{"formula": "LiPaTiSe4", "space_group": "Imma", "property": "plasma frequency and Fermi velocity", "method": {"name": "r²SCAN+rVV10", "program": "The DFT code and BoltzTraP2 26.3.1", "known_error": "In our tests on 28 metals, its plasma frequencies missed the measured ones by 13% in the median and were mostly too high, most of all in the magnets Fe and FeSn, at 1.7 and 2.6 times the measured."}, "notes": ["BoltzTraP2 interpolated the bands from 280 irreducible k-points. The sums over the Fermi surface are at 300 K, without spin–orbit coupling. The plasma frequency is Drude's, unscreened. All electrons are taken to have one mean free path λ, which isn't calculated. Correlations that make electrons heavier are left out.", "In reality an actinide's 5f bands are much changed by spin–orbit coupling and by correlation, which are left out, so these figures are only a rough guide wherever those bands reach the Fermi level.", "These are the figures of the magnetic order that is given, and can change much with that order.", "The remaining notes are on the crystal's structure and ground state.", "Few compounds of Pa have been made, so a missing competing phase is likelier than usual.", "A partly filled 5f shell has several states in r²SCAN, and a calculation can end in one that is up to 0.1 eV per atom above the lowest, with another gap and another ranking of the magnetic orders.", "r²SCAN puts the filled 5f levels of protactinium too high and the empty ones too low, which can close a gap, and then makes its magnetic order unreliable.", "Without a U, r²SCAN+rVV10 can turn an insulating sulfide or selenide with moments into a metal, as r²SCAN did GaV₄S₈ in our tests, though most such metals had no gap in HSE06 either.", "r²SCAN+rVV10 can give a metal moments that are too large, or that the real one lacks, and can choose the wrong order."], "caution": "The crystal's structure or ground state is in some doubt; see the notes after the results.", "values": {"plasma_frequency_eV": 0.93, "rms_fermi_velocity_1e5_m_per_s": 1.54, "resistivity_times_mean_free_path_1e-16_ohm_m2": 95.7, "lowest_plasma_frequency_eV": 0.58, "highest_plasma_frequency_eV": 1.35, "resistivity_times_mean_free_path_along_best_axis_1e-16_ohm_m2": 51.9, "resistivity_times_mean_free_path_along_worst_axis_1e-16_ohm_m2": 188, "spin_polarisation_of_current_percent": 100}, "structure": {"cell": {"a": 7.644, "b": 8.432, "c": 10.618}, "sites": [["Li", "4e", 0, 0.25, 0.6541], ["Pa", "4a", 0, 0, 0], ["Ti", "4c", 0.25, 0.25, 0.25], ["Se", "8h", 0, 0.0333, 0.2612], ["Se", "8i", 0.2446, 0.25, -0.0026]], "relaxed_in": "r²SCAN+rVV10", "starting_structure": "a calculated one from the Alexandria database"}, "ground_state": {"method": "r²SCAN+rVV10", "program": "dft", "energy_above_hull_meV_per_atom": 52, "magnetic_order": "ferromagnetic"}, "notes_on_the_results": {"notes": ["The plasma frequency is 1.35 eV along a, 0.64 along c and 0.58 along b, with a root mean square of 0.93.", "The resistivity times λ is 51.9 × 10⁻¹⁶ Ω m² along a, 148 along c and 188 along b, with a harmonic mean of 95.7.", "The mean plasma frequency is 0.93 eV for the majority spin and 0.00 eV for the minority spin, which add in squares. In these sums the two spins have 0.34 and 0.00 states per eV and atom. With one relaxation time, the current's spin polarisation is 100%, in favour of the majority spin.", "The remaining notes are on the crystal's structure and ground state.", "The ground state's moments on protactinium are the spins alone, without the orbital moments that spin–orbit coupling brings. The real moments on protactinium, and their order, may be quite different, or they may vanish."]}, "run_times": {"this_property": ["r²SCAN+rVV10 single point with band energies, 5 runs (14 atoms, 288 k-points, spin-polarised): from 36 s (bands at 46 k-points) to 2.0 min (bands at 320 k-points) on 16 vCPUs (Intel Xeon), summing to 7.2 min.", "BoltzTraP2, band interpolation and Boltzmann transport, 3 runs (14 atoms, 12 bands): from 3 s (46 irreducible k-points) to 6 s (280 irreducible k-points) on 4 vCPUs (Intel Xeon), summing to 12 s.", "Together these used 1.9 vCPU-hours."]}}